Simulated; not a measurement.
{"title": "an adsorbed WBr₂ taking Br from the terrace, and leaving as WBr₃, on W(110) with 1 Br on the cell's terrace", "sort": "a metal adatom's uptake of a ligand, and its desorption", "process": "chemical etching, by neutral molecules or atoms in a vacuum, with no ions, light or solvent", "equation": "*WBr₂ + *Br → WBr₃(g)", "notation": "A star marks an atom or group that is bound to the metal, and (g) one molecule in the gas. The adatom is written with every ligand that touches it, whether or not that also touches the terrace.", "surface": "W(110), with one W adatom as *WBr₂, and 1 further Br on the terrace in each cell (0.9 per nm²). A learned potential relaxed 240 arrangements, and DFT 3 of the lowest that have just those ligands on the adatom, a further Br near it and a whole terrace. The lowest that kept those ligands and the terrace in DFT is used, and another form may be lower.", "series": [{"series": "A metal's adatom takes a ligand from the terrace and desorbs (the element that it takes: Br; the atoms of that element that it already has: 2; its other ligands, which are O atoms: 0; the atoms of that element on the cell's terrace: 1)", "what_changes": "the metal and its face", "here": "W on W(110)"}, {"series": "A metal's adatom takes a ligand from the terrace and desorbs (the metal and its face: W on W(110); the atoms of that element that it already has: 2; its other ligands, which are O atoms: 0; the atoms of that element on the cell's terrace: 1)", "what_changes": "the element that it takes", "here": "Br"}, {"series": "A metal's adatom takes a ligand from the terrace and desorbs (the metal and its face: W on W(110); the element that it takes: Br; its other ligands, which are O atoms: 0; the atoms of that element on the cell's terrace: 1)", "what_changes": "the atoms of that element that it already has", "here": 2}, {"series": "A metal's adatom takes a ligand from the terrace and desorbs (the metal and its face: W on W(110); the element that it takes: Br; the atoms of that element that it already has: 2; its other ligands, which are O atoms: 0)", "what_changes": "the atoms of that element on the cell's terrace", "here": 1}], "method": {"slab": "The slab was cut from the bulk crystal, with 4 atomic layers. The lowest 2 are held at the bulk's places. For this record DFT relaxed all but the 32 held atoms of the slab's 68 (W₆₅Br₃), in a periodic cell of 10.95 by 10.95 Å at 109° (1.13 nm²) that is 25 Å high.", "dft": "Plane-wave PAW DFT, with a cutoff of 510 eV (around which the plane waves fade out), a 3×3 mesh of k-points centred on Γ, Gaussian smearing of 0.2 eV and a dipole correction. Each gas is one molecule in a box, at the same cutoff. Structures were converged on r²SCAN+rVV10's own forces, to 0.03 eV/Å unless a doubt says otherwise, by our optimiser, in which a learned potential only chooses the next point. Each energy is then a single point with a search for lower electronic states, magnetic ones included. The values in rev-vdW-DF2 and RPBE are such single points on r²SCAN+rVV10's structures, and not those methods' own minima or saddles. RPBE has no dispersion term, so can put a state that dispersion binds, as it does a large adsorbed molecule, far too high.", "search": "Paths were searched with the potential PET-MAD (PET-MAD-S 1.6, learned from r²SCAN without spin), with D3(BJ) added. From 2 choices of reacting atoms it relaxed 109 poses with the bonds half made, tried to climb from 4 of them to saddles, and drove the bonds from 10 other starts, and found 11 paths, repeats included. The choices were of these sorts: with Br pulled along the terrace; with Br pulled off the terrace. 4 of the lowest paths were then tried in DFT. The record gives the lowest, preferring those without side reactions. Each saddle has a negative curvature in DFT, and was followed down on both sides. A lower path, or another reaction altogether, may exist. Beside those counts, a second search from 22 new starts, with another learned potential, offered DFT two further paths. The path that is given came from it. A further search with the first potential set a terrace's Br down all around the group, and pulled it in from 3 places where it came to rest. That gave no path, or none that looked clearly better, for DFT to follow. Lastly, a learned potential tried 267 hops, turns and uptakes, in search of a lower route, with any minima that the terrace's symmetry or an exchange of like atoms relates taken as one. That gave none that DFT confirmed as clearly lower.", "zero_point_terms": "They are harmonic, from the vibrations of 9 atoms at and around the reacting bonds, with all the others held.", "warnings": "The optimiser's points go through the program's interface for dynamics, which can warn of a trajectory's energy whenever the search jumps to an unrelated structure. A real change of electronic state at a given structure shows against its single point, and is then listed as a doubt."}, "known_errors": ["This sort of step hasn't been checked against measurements. In a related check of 14 measured bonds of H, O, Cl and I atoms to metals, r²SCAN+rVV10 overbound by a mean 12% (28% in the four with a halogen), where RPBE erred by 5%.", "In 25 such steps whose site and path were searched again, from other seeds and harder, the barrier moved by a mean 0.09 eV (16%). It fell by 0.1 to 0.2 eV in four, and rose by 0.1 to 0.5 eV in six. ", "Energies are electronic ones, extrapolated to no smearing, with no zero-point, thermal or entropy terms and no spin–orbit coupling. They hold for this slab and coverage, and the slab's size wasn't varied for this case.", "The adatom stands for one that a step edge, an ion or earlier etching has supplied, and the cost of making it isn't included. Real metals often etch through a thicker reacted layer, or as dimers and trimers, which weren't calculated."], "doubts": ["The leaving molecule has an open shell, for which semilocal DFT without spin–orbit coupling is less sure. That bears only on the energies to the gas."], "reacting_bonds": {"mechanism_searched": "The adatom binds one more Br, which may also stay bound to the terrace. The path ends at the adsorbed WBr₃, if that has a minimum, and the desorption is then given only as an energy.", "bonds_to_form": ["W65–Br68"], "bonds_free_to_break_or_stay": ["W63–Br68", "W62–Br68"]}, "outcome": "One saddle was found on the path. The step's largest rise is from the surface before the step to the products apart. At the path's end the new ligand is clear of the terrace.", "values": [{"quantity": "barrier", "definition": "The energy of the saddle less that of the surface before the step.", "eV": {"r²SCAN+rVV10": 1.44, "rev-vdW-DF2": 1.32, "RPBE": 1.26}, "agreement": "The slab's 2 methods with dispersion span 0.12 eV, or 8% of r²SCAN+rVV10's value.", "zero_point_term_to_add_eV": {"r²SCAN+rVV10": -0.01}}, {"quantity": "reverse barrier", "definition": "The energy of the saddle less that of the path's end.", "eV": {"r²SCAN+rVV10": 0.27, "rev-vdW-DF2": 0.26, "RPBE": 0.4}, "agreement": "The slab's 2 methods with dispersion span 0.01 eV, or 4% of r²SCAN+rVV10's value.", "zero_point_term_to_add_eV": {"r²SCAN+rVV10": -0.01}}, {"quantity": "largest rise", "definition": "Each method's own largest rise from one state to a later one, between the reactants and the products, among the states that it calculated. In r²SCAN+rVV10 it's from the surface before the step to the products apart.", "eV": {"r²SCAN+rVV10": 7.13, "rev-vdW-DF2": 6.98, "RPBE": 5.15}, "agreement": "The slab's 2 methods with dispersion span 0.15 eV, or 2% of r²SCAN+rVV10's value.", "zero_point_term_to_add_eV": {"r²SCAN+rVV10": -0.03}}, {"quantity": "reaction energy", "definition": "The energy of the products apart less that of the surface before the step. It's negative where the step releases energy. The surface after was relaxed from this path's end, and may not be in its lowest form.", "eV": {"r²SCAN+rVV10": 7.13, "rev-vdW-DF2": 6.98, "RPBE": 5.15}, "agreement": "The slab's 2 methods with dispersion agree on the sign, and span 0.15 eV, or 2% of r²SCAN+rVV10's value. RPBE, without dispersion, has the same sign as r²SCAN+rVV10.", "zero_point_term_to_add_eV": {"r²SCAN+rVV10": -0.03}}, {"quantity": "reaction energy before anything leaves", "definition": "The energy of the path's end less that of the surface before the step. The path's end may not be the adsorbed product's lowest form.", "eV": {"r²SCAN+rVV10": 1.16, "rev-vdW-DF2": 1.06, "RPBE": 0.85}, "agreement": "The slab's 2 methods with dispersion agree on the sign, and span 0.10 eV, or 9% of r²SCAN+rVV10's value. RPBE, without dispersion, has the same sign as r²SCAN+rVV10.", "zero_point_term_to_add_eV": {"r²SCAN+rVV10": 0.0}}, {"quantity": "desorption energy of what leaves", "definition": "The energy of the products apart less that of the path's end. It includes the surface's relaxation afterwards, and no barrier to it was searched for. The path's end may not be the adsorbed product's lowest form.", "eV": {"r²SCAN+rVV10": 5.97, "rev-vdW-DF2": 5.92, "RPBE": 4.29}, "agreement": "The slab's 2 methods with dispersion agree on the sign, and span 0.05 eV, or 1% of r²SCAN+rVV10's value. RPBE, without dispersion, has the same sign as r²SCAN+rVV10.", "zero_point_term_to_add_eV": {"r²SCAN+rVV10": -0.03}}], "rate_constants": {"about": "log₁₀ of rates in s⁻¹ over one saddle at one site, by harmonic transition-state theory. Each takes its method's energies, and r²SCAN+rVV10's quantum vibrations of the atoms that the zero-point terms cover, with those under 50 cm⁻¹ raised to that. The spread is that of the methods with dispersion. It isn't the whole error, since tunnelling, other paths, anharmonic motion and the other atoms' entropy are left out. None is given where a barrier is too low for the theory, or from a molecule that the method binds by under 3kT. They haven't been checked against measurements, and aren't rates of growth or etching.", "tables": [{"of": "From the surface before the step over the saddle. The products lie above this saddle, so the whole step can be far slower.", "rates": [{"celsius": 25, "log10_per_second": {"r²SCAN+rVV10": -11.7, "rev-vdW-DF2": -9.7, "RPBE": -8.6}, "spread_in_decades": 2.0}, {"celsius": 250, "log10_per_second": {"r²SCAN+rVV10": -1.2, "rev-vdW-DF2": -0.1, "RPBE": 0.5}, "spread_in_decades": 1.1}, {"celsius": 600, "log10_per_second": {"r²SCAN+rVV10": 4.3, "rev-vdW-DF2": 5.0, "RPBE": 5.3}, "spread_in_decades": 0.7}]}, {"of": "Backwards from the path's end over the saddle.", "rates": [{"celsius": 25, "log10_per_second": {"r²SCAN+rVV10": 8.1, "rev-vdW-DF2": 8.3, "RPBE": 5.9}, "spread_in_decades": 0.2}, {"celsius": 250, "log10_per_second": {"r²SCAN+rVV10": 10.1, "rev-vdW-DF2": 10.2, "RPBE": 8.8}, "spread_in_decades": 0.1}, {"celsius": 600, "log10_per_second": {"r²SCAN+rVV10": 11.1, "rev-vdW-DF2": 11.2, "RPBE": 10.3}, "spread_in_decades": 0.1}]}]}, "notes": ["A separate search found no form of the adsorbed product that kept just its ligands and the terrace."], "states": {"about": "All of these are r²SCAN+rVV10's, unless a key names another method. An atom's number is its place in the cell, and a bonded neighbour is any atom within about 1.3 times the sum of the covalent radii, which at a saddle can be a mere contact. Energies count from the surface before the step, with any arriving gas far away. An imaginary wavenumber is from DFT's curvature along a direction that the optimiser's model gave, so its size is a lower limit. Atoms' moments are Hirshfeld's. Where a molecule has no bound empty level, its LUMO is a state of its box. A d band's centre is taken from 10 eV below the Fermi level to 5 eV above. The dipole is the whole cell's, and is positive where its positive end is on top.", "in_order": [{"state": "the surface before the step", "is": "a minimum", "energy_eV": 0.0, "lengths_Å": {"W65–Br68": 4.99, "W63–Br68": 2.65, "W62–Br68": 2.72}, "bonded_neighbours_Å": {"W62": "10 W at 2.70 to 3.18, Br68 2.72", "W63": "Br68 2.65, 10 W at 2.68 to 3.17", "W65": "Br67 2.49, Br66 2.49, W53 2.52, W52 2.52, W49 2.93, W56 2.94", "Br68": "W63 2.65, W51 2.71, W62 2.72"}, "bader_charges_e": {"W62": 0.07, "W63": 0.11, "W65": 0.41, "Br68": -0.54}, "work_function_eV": 4.48, "d_band_centres_from_the_fermi_level_eV": {"W62": -0.3, "W63": -0.3, "W65": -0.26}, "dipole_e_Å": 0.37}, {"state": "the path's start", "is": "a minimum", "energy_eV": 0.0, "lengths_Å": {"W65–Br68": 4.98, "W63–Br68": 2.65, "W62–Br68": 2.72}}, {"state": "the saddle", "is": "a saddle", "energy_eV": 1.44, "lengths_Å": {"W65–Br68": 2.62, "W63–Br68": 3.95, "W62–Br68": 5.41}, "angles_deg": {"W63–Br68–W65": 100, "W62–Br68–W65": 115}, "imaginary_wavenumber_per_cm": 66, "bonded_neighbours_Å": {"W62": "10 W at 2.68 to 3.14", "W63": "10 W at 2.64 to 3.16", "W65": "W52 2.52, W53 2.63, W49 2.92, W56 2.93, Br66 2.54, Br67 2.57, Br68 2.62", "Br68": "W65 2.62"}, "bader_charges_e": {"W62": -0.06, "W63": -0.04, "W65": 0.62, "Br68": -0.53}, "work_function_eV": 4.93, "dipole_e_Å": 0.09, "other_bonds_since_the_reactants": "W51–Br68 parted"}, {"state": "the path's end", "is": "a minimum", "energy_eV": 1.16, "lengths_Å": {"W65–Br68": 2.51, "W63–Br68": 5.57, "W62–Br68": 7.03}, "bonded_neighbours_Å": {"W62": "10 W at 2.68 to 3.14", "W63": "10 W at 2.66 to 3.16", "W65": "Br68 2.51, Br67 2.60, Br66 2.60, W52 2.52, W53 2.69, W49 2.95, W56 2.95", "Br68": "W65 2.51"}, "bader_charges_e": {"W62": -0.05, "W63": -0.05, "W65": 0.68, "Br68": -0.52}, "work_function_eV": 5.33, "dipole_e_Å": -0.16, "other_bonds_since_the_reactants": "W51–Br68 parted"}, {"state": "the surface after the step", "is": "a minimum", "bonded_neighbours_Å": {"W62": "10 W at 2.68 to 3.16", "W63": "10 W at 2.68 to 3.16"}, "bader_charges_e": {"W62": -0.06, "W63": -0.06}, "work_function_eV": 4.99, "dipole_e_Å": 0.06}, {"state": "the leaving gas", "is": "a molecule of WBr₃", "lengths_Å": {"W65–Br68": 2.38}, "bonded_neighbours_Å": {"W65": "Br66 2.38, Br68 2.38, Br67 2.38", "Br68": "W65 2.38"}, "bader_charges_e": {"W65": 1.37, "Br68": -0.46}, "moments_muB": {"molecule": 3.0, "W65": 2.68, "Br66": 0.11, "Br67": 0.11, "Br68": 0.11}, "homo_lumo_gap_eV": {"r²SCAN+rVV10": 1.68}}]}, "structures": {"about": "Positions in Å of the reacting groups and the atoms that hold them, with the vacuum along +z. The minima and saddles are r²SCAN+rVV10's. The slab is periodic in its plane, so two bonded atoms may be printed a cell apart.", "the path's start": "W49 3.64 5.16 12.75; W51 5.51 -0.03 12.65; W52 4.56 2.58 12.66; W53 6.41 5.17 12.67; W56 7.32 2.57 12.73; W62 0.01 7.71 12.68; W63 2.69 0.03 12.66; W65 5.48 3.88 14.62; Br66 3.57 5.21 15.49; Br67 7.38 2.52 15.48; Br68 4.03 -0.89 14.75", "the saddle": "W49 3.68 5.17 12.75; W51 5.48 -0.03 12.64; W52 4.54 2.55 12.65; W53 6.42 5.21 12.67; W56 7.30 2.61 12.73; W62 0.01 7.74 12.65; W63 2.73 -0.01 12.61; W65 5.43 3.79 14.65; Br66 3.52 5.30 15.40; Br67 7.58 2.59 15.35; Br68 4.22 1.77 15.80", "the path's end": "W49 3.70 5.15 12.75; W51 5.48 -0.02 12.63; W52 4.54 2.55 12.68; W53 6.41 5.19 12.68; W56 7.27 2.62 12.75; W62 0.01 7.74 12.64; W63 2.74 0.00 12.62; W65 5.40 3.77 14.72; Br66 3.50 5.44 15.30; Br67 7.60 2.53 15.30; Br68 4.74 2.85 16.96"}, "run_times": ["search for an adatom's site with the learned potential PET-MAD and D3(BJ), 2 runs (68 atoms): 347 to 439 s each on 16 vCPUs (AMD EPYC, Intel Xeon).", "r²SCAN+rVV10 relaxation, with the learned potential PET-MAD choosing the steps, 10 runs (64 to 68 atoms): 149 to 1,468 s each on 16 vCPUs (AMD EPYC, AMD EPYC 9755, Intel Xeon).", "r²SCAN+rVV10 single point, with a search for lower electronic states, 12 runs (64 to 68 atoms): 440 to 1,817 s each on 16 vCPUs (AMD EPYC, AMD EPYC 9755, Intel Xeon).", "r²SCAN+rVV10 relaxations of a molecule in the DFT code, from several shapes and spins (4 atoms): 819 s on 8 vCPUs (AMD EPYC).", "search for the step's paths with the learned potential PET-MAD and D3(BJ) (68 atoms): 584 s on 16 vCPUs (Intel Xeon).", "starts for a second search with the learned potential PET-MAD and D3(BJ) (68 atoms): 136 s on 8 vCPUs (Intel Xeon).", "searches for saddles and their ends with a learned potential, and not DFT, 6 runs (68 atoms): 81 to 108 s each on one shared H100.", "single points on a second search's paths with the learned potential PET-MAD and D3(BJ) (68 atoms): 45 s on 4 vCPUs (Intel Xeon).", "r²SCAN+rVV10 search for saddles and their ends in the DFT code, with the learned potential PET-MAD choosing the steps (68 atoms): 7,727 s on 16 vCPUs (AMD EPYC).", "r²SCAN+rVV10 relaxation of a molecule in the DFT code, with the learned potential PET-MAD choosing the steps, 2 runs (4 atoms): 48 to 50 s each on 8 vCPUs (AMD EPYC).", "r²SCAN+rVV10 single point of a molecule in the DFT code, with a search for lower electronic states, 2 runs (4 atoms): 26 to 33 s each on 8 vCPUs (AMD EPYC).", "rev-vdW-DF2 single point of a molecule in the DFT code, with a search for lower electronic states (4 atoms): 17 s on 8 vCPUs (AMD EPYC).", "RPBE single point of a molecule in the DFT code, with a search for lower electronic states (4 atoms): 9 s on 8 vCPUs (AMD EPYC).", "rev-vdW-DF2 single point, with a search for lower electronic states (68 atoms): 218 s on 16 vCPUs (AMD EPYC).", "RPBE single point, with a search for lower electronic states (68 atoms): 291 s on 16 vCPUs (AMD EPYC).", "rev-vdW-DF2 single points on 3 structures in the DFT code, with a search for lower electronic states (68 atoms): 731 s on 16 vCPUs (AMD EPYC).", "RPBE single points on 3 structures in the DFT code, with a search for lower electronic states (68 atoms): 711 s on 16 vCPUs (AMD EPYC).", "r²SCAN+rVV10 force constants by finite differences in the DFT code, 4 runs (64 to 68 atoms): 578 to 1,474 s each on 16 vCPUs (AMD EPYC).", "r²SCAN+rVV10 force constants by finite differences in the DFT code (4 atoms): 149 s on 8 vCPUs (Intel Xeon).", "search for paths from an adatom's other sides with the learned potential PET-MAD and D3(BJ) (68 atoms): 663 s on 16 vCPUs (AMD EPYC).", "relaxations with a learned potential, and not DFT (68 atoms): 1 s on one shared H100.", "r²SCAN+rVV10 rough relaxation of a proposed saddle across its mode in the DFT code, with the learned potential PET-MAD choosing the steps, 2 runs (68 atoms): 128 to 271 s each on 16 vCPUs (AMD EPYC 9755, Intel Xeon).", "r²SCAN+rVV10 rough relaxation of a proposed minimum in the DFT code, with the learned potential PET-MAD choosing the steps (68 atoms): 423 s on 16 vCPUs (AMD EPYC 9755)."]}